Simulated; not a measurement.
{"formula": "La7BCl12", "space_group": "R-3", "property": "Bader charges", "method": {"name": "r²SCAN+rVV10, with Bader's analysis of the density", "program": "our DFT code", "known_error": "In our tests on over 100 crystals, our DFT code's and VASP's mean charges of an element differed by 0.01 e in the median, and by about 0.3 e at most, in perchlorates, where our DFT code's match a calculation with all the electrons."}, "notes": ["A Bader charge is not an oxidation state: in a salt it's usually smaller, and in an alloy it also counts how the atoms share the space.", "Our own script averages the atoms' charges, and gives any maximum of the density on a bond between two like atoms of a non-metal or metalloid to those atoms.", "Electrons between the atoms, as in an electride, count as an atom's unless the density has a maximum there.", "The remaining notes are on the crystal's structure and ground state.", "Without a U, r²SCAN+rVV10 can turn an insulating oxide or halide with moments into a metal.", "r²SCAN+rVV10 can give a metal moments that are too large, or that the real one lacks, and can choose the wrong order."], "structure": {"cell": {"a": 14.642, "c": 9.816}, "sites": [["La", "3a", 0, 0, 0], ["La", "18f", 0.0407, 0.1662, 0.3375], ["B", "3b", 0, 0, 0.5], ["Cl", "18f", 0.0265, 0.584, 0.1636], ["Cl", "18f", 0.046, 0.1853, 0.8455]], "relaxed_in": "r²SCAN+rVV10", "starting_structure": "a calculated one from the Alexandria database"}, "values": {"mean_charges_e": {"La": 1.66, "B": -2.27, "Cl": -0.78}, "mean_basin_volumes_Å3": {"La": 23.4, "B": 24.8, "Cl": 33.9}}, "ground_state": {"method": "r²SCAN+rVV10", "program": "our DFT code", "energy_above_hull_meV_per_atom": 64, "magnetic_order": "ferromagnetic"}, "run_times": {"this_property": ["Our DFT code, r²SCAN+rVV10 single point with Bader charges (20 atoms, 162 k-points, spin-polarised): 59 s on 16 vCPUs (AMD EPYC)."]}}